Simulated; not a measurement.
{"formula": "Sr2CaO3", "space_group": "P-3m1", "property": "surface energy and band edges", "of": {"face": "(1 0 -1 2)", "termination": "Sr2CaO3, with Sr2CaO3 at 2.52 Å beneath it as cut"}, "method": {"name": "r²SCAN on a slab, with HSE06 for the band edges that are marked so", "program": "dft", "known_error": "In our tests on ten faces, ionisation energies were on average 0.4 eV off in HSE06 and 0.8 in r²SCAN, and up to 1.1 and 1.7 too low (MgO), and seven faces' affinities 0.3 and 0.4 eV off on average, and up to 0.9 and 1.2; the surface energy is untested."}, "notes": ["The band edges are the crystal's own, and leave out the face's states in the gap.", "The cut breaks 10.5 Sr–O (2.55 Å) and 5.2 Ca–O (2.46 Å) bonds per nm², for the two new faces together.", "The slab is bare and stoichiometric. A learned potential (PET-OMat) chose its cut and starting positions, from which r²SCAN relaxed it, with its middle held. A reconstruction may have been missed.", "The remaining notes are on the crystal's structure and ground state.", "The gap in r²SCAN is typically 20 to 30% too narrow, by our tests."], "caution": "Some of these results are doubtful; see the notes after them.", "values": {"surface_energy_J_per_m2": 0.64, "ionisation_energy_eV": 4.07, "electron_affinity_eV": 0.22, "ionisation_energy_hse06_eV": 4.69, "electron_affinity_hse06_eV": -0.18, "gap_at_face_eV": 3.09, "filled_surface_states_above_valence_top_eV": 0.22, "empty_surface_states_below_conduction_bottom_eV": 0.54, "tensile_surface_stress_averaged_over_directions_N_per_m": 1.8, "outer_atoms_move_out_from_slab_middle_A": {"O": -0.08, "Sr": 0.03, "Ca": -0.15}}, "structure": {"cell": {"a": 3.561, "c": 8.746}, "sites": [["Sr", "2d", "1/3", "2/3", 0.327], ["Ca", "1a", 0, 0, 0], ["O", "1b", 0, 0, 0.5], ["O", "2d", "1/3", "2/3", 0.8459]], "relaxed_in": "r²SCAN", "starting_structure": "a calculated one from the Open Quantum Materials Database", "slab": {"atoms": 42, "thickness_A": 17.6, "surface_cell": {"a": 3.56, "b": 10.7, "gamma": 90.0}}}, "ground_state": {"method": "r²SCAN", "program": "dft", "energy_above_hull_meV_per_atom": 25, "magnetic_order": "none"}, "notes_on_the_results": {"notes": ["The lowest of the face's empty states lies only 0.76 eV under the vacuum level, and so may reach well outside the face."]}, "run_times": {"this_property": ["The learned potential PET-OMat, first guess at the structure, which DFT may not use (6 atoms): 15 s on 4 vCPUs (AMD EPYC).", "The learned potential PET-OMat, screening and relaxations of candidate slabs, 3 runs (at most 128 atoms): from 31 s (1 face) to 5.7 min (14 faces) on 16 vCPUs, summing to 8.0 min.", "r²SCAN relaxation in a fixed cell, 8 runs (cell with vacuum): from 17 s (30 atoms, 10 k-points, 4 steps) to 77 s (90 atoms, 4 k-points, 5 steps) on 16 vCPUs (AMD EPYC), summing to 6.1 min.", "r²SCAN single point, 5 runs: from 8 s (6 atoms, 120 k-points) to 34 s (30 atoms, 12 k-points, cell with vacuum) on 4 vCPUs (AMD EPYC), summing to 94 s.", "r²SCAN single point, 11 runs (cell with vacuum): from 20 s (42 atoms, 12 k-points) to 92 s (84 atoms, 9 k-points) on 16 vCPUs (AMD EPYC), summing to 8.0 min.", "r²SCAN single point with band energies, 4 runs (cell with vacuum): from 36 s (42 atoms, 12 k-points, bands at 23 k-points) to 2.8 min (84 atoms, 9 k-points, bands at 17 k-points) on 16 vCPUs (AMD EPYC), summing to 6.5 min.", "r²SCAN single point with band energies, 2 runs (6 atoms, bands at 1 k-point): 5 s (81 k-points) and 5 s (72 k-points) on 4 vCPUs (AMD EPYC).", "HSE06 single point with band energies (6 atoms, 81 k-points, bands at 1 k-point): 8 s on 16 vCPUs (AMD EPYC).", "HSE06 single point, 4 runs (cell with vacuum): from 5.0 min (30 atoms, 8 k-points) to 91 min (60 atoms, 4 k-points) on 16 vCPUs (AMD EPYC), summing to 3.0 h.", "Together these used 56 vCPU-hours.", "These runs were for 4 cuts of its faces together."]}}